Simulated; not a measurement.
{"formula": "Ni3RuB2", "space_group": "C2/m", "property": "orbital make-up of the electronic states", "method": {"name": "r²SCAN, with Löwdin's projections of the states", "program": "our DFT code", "known_error": "In our tests on 61 crystals, our DFT code and VASP agreed within 0.05 eV on a centre and 1 point on a share nine times in ten, but another choice of orbitals often changes a share by 10 to 60% of itself, and typically moves a centre by 0.1 eV, or by 0.3 for an early metal's d and 0.7 for a metal's p."}, "notes": ["Our DFT code projects the states on free atoms' orbitals, made orthogonal by Löwdin's method, and our own script averages over energy, so counts and shares are approximate.", "A shell's centre is the mean energy of the middle 80% of its filled states, over all its element's atoms, and its marks are the means around their 10% and 90% points. Its count includes its share of the bonds, so a formally empty shell has one too.", "Energies are from the Fermi level, and states are counted down to −12 eV, or −17 for B 2p. A shell may have gaps between its marks, so its centre is a mean and needn't be a level. Weight in a distant band can pull a mark far out, and the centre too.", "Densities of states are of both spins, and are converged to about 5%, except beside narrow peaks and in dips. Those at the Fermi level are averaged over about 0.1 eV, so beside a steep edge they take in its tail.", "The rest of the states lies in shells that aren't named, such as most elements' outer s, or in no orbital, as between the atoms. Most metals' empty p shells aren't projected on, so their neighbours' counts and shares take in part of that weight."], "structure": {"cell": {"a": 13.508, "b": 2.841, "c": 6.192, "beta": 109.44}, "sites": [["Ni", "4i", 0.0195, 0, 0.3117], ["Ni", "4i", 0.3242, 0, 0.5571], ["Ni", "4i", 0.407, 0, 0.9717], ["Ru", "4i", 0.1934, 0, 0.8096], ["B", "4i", 0.1856, 0, 0.2206], ["B", "4i", 0.4312, 0, 0.396]], "relaxed_in": "r²SCAN", "starting_structure": "a calculated one from the Alexandria database"}, "values": {"filled_shells": {"Ni 3d": {"electrons_per_atom": 8.8, "centre_eV": -2.29, "lower_mark_eV": -4.6, "upper_mark_eV": -0.7}, "Ru 4d": {"electrons_per_atom": 7.2, "centre_eV": -3.27, "lower_mark_eV": -6.7, "upper_mark_eV": -0.5}, "B 2p": {"electrons_per_atom": 2.6, "centre_eV": -5.03, "lower_mark_eV": -8.0, "upper_mark_eV": -2.1}}, "states_at_the_fermi_level_per_eV_per_atom": 0.67, "mean_states_per_eV_per_atom_in_ranges_from_the_fermi_level": {"−1.5 to 0 eV": 1.29, "−0.3 to 0 eV": 0.77, "0 to 0.3 eV": 0.63, "0 to 1.5 eV": 0.4}, "shares_at_the_fermi_level_percent": {"Ni 3d": 53, "Ru 4d": 33, "B 2p": 9, "the rest": 5}, "states_at_the_fermi_level_per_eV_per_atom_of_its_element": {"Ni 3d": 0.72, "Ru 4d": 1.32, "B 2p": 0.18}}, "ground_state": {"method": "r²SCAN", "program": "our DFT code", "energy_above_hull_meV_per_atom": 80, "magnetic_order": "none"}, "notes_on_the_results": {"notes": ["Within 1.5 eV of the Fermi level the density of states, per eV and atom and averaged over about 0.1 eV, is highest (1.79) at −1.15 eV. Within 1.5 eV of the Fermi level it is lowest (0.22) at the upper end of that range."]}, "run_times": {"this_property": ["Our DFT code, r²SCAN single point with density of states (12 atoms, 1,014 k-points, 6,336-point k-mesh for the density of states): 2.3 min on 16 vCPUs (Intel Xeon)."]}}